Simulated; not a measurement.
{"formula": "Pd5In2Ga", "space_group": "Pbam", "property": "Bader charges", "method": {"name": "r²SCAN, with Bader's analysis of the density", "program": "our DFT code", "known_error": "In our tests on over 100 crystals, our DFT code's and VASP's mean charges of an element differed by 0.01 e in the median, and by about 0.3 e at most, in perchlorates, where our DFT code's match a calculation with all the electrons."}, "notes": ["A Bader charge is not an oxidation state: in a salt it's usually smaller, and in an alloy it also counts how the atoms share the space.", "Our own script averages the atoms' charges, and gives any maximum of the density on a bond between two like atoms of a non-metal or metalloid to those atoms.", "Electrons between the atoms, as in an electride, count as an atom's unless the density has a maximum there."], "structure": {"cell": {"a": 5.584, "b": 10.923, "c": 4.194}, "sites": [["Pd", "2a", 0, 0, 0], ["Pd", "4g", 0.0703, 0.2658, 0], ["Pd", "4h", 0.1814, 0.5991, 0.5], ["In", "4h", 0.1647, 0.8545, 0.5], ["Ga", "2c", 0, 0.5, 0]], "relaxed_in": "r²SCAN", "starting_structure": "a calculated one from the Alexandria database"}, "values": {"mean_charges_e": {"Pd": -0.42, "In": 0.76, "Ga": 0.59}, "mean_basin_volumes_Å3": {"Pd": 17.2, "In": 14.9, "Ga": 12.2}}, "ground_state": {"method": "r²SCAN", "program": "our DFT code", "energy_above_hull_meV_per_atom": 0, "magnetic_order": "none"}, "run_times": {"this_property": ["Our DFT code, r²SCAN single point with Bader charges (16 atoms, 378 k-points): 26 s on 16 vCPUs (AMD EPYC)."]}}